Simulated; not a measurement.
{"material": "amorphous SiO₂/largely crystalline HfO₂ with an oxide layer of 75% Pb and 25% Ta", "family": "dipole layers between amorphous silica and largely crystalline hafnia", "design": {"dopant": "Pb", "codopant": "Ta", "share": 25}, "added_cations_1e14_per_cm2": {"Pb": 5.44, "Ta": 1.81}, "method": "Learned potentials made this structure. NEP89 quenched the two films, and PET-MAD relaxed them, and then, with every mass set to 25 u, melted the middle of the stack at 5000 K, held it at 3200 K for 4.5 ps, cooled it to 1400 K in 9 ps and then to 100 K, and relaxed it. r²SCAN at 500 eV (PAW, Γ point, dipole correction) then relaxed it for up to 12 steps, towards 0.12 eV/Å. Atoms tagged 0 stayed where the potentials put them, and those tagged 2 moved as one body. The undoped stacks' and crystalline oxides' values were calculated beforehand in the DFT code, with the same PAW files. A threshold shift is the vacuum step of a blank, which is the same stack with a layer of HfO₂, less this stack's.", "check_against_measurements": "This method missed its check: for six elements, differences between mean shifts were 0.32 V off, where 0.25 was allowed and predicting no change gives 0.44. That supports a large change's direction, and not its size. The other quantities are unchecked. No measured shift was compared for Pb.", "limits": "There is no silicon channel, gate metal or fixed charge, and the layer was put at the interface by hand. The potentials have no explicit long-range electrostatics. PET-MAD's energies favour large dipoles more than r²SCAN's do, so it probably exaggerates differences between layers. The slab's free faces can set its gap. The melt's height is fixed by an assumed volume for each oxide, which the added thickness mostly repeats.", "note": "This is one small glass. Its step scatters from glass to glass by 0.6 to 1.2 V, depending on the layer, so only the mean of many is a prediction. A state's shares are as the DFT code divides it among the atoms, and another division would give other shares.", "zero_of_the_shifts": "The blank only adds HfO₂ to HfO₂, which should shift nothing, yet its vacuum step lies 0.26 ± 0.05 V from that of the stack with no layer, for an unknown cause. So the zero of these shifts is unsure by about that much, and those from the blank were mostly more negative than the measured ones.", "threshold_shift_of_all_cells_V": {"mean": -0.718, "standard_error": 0.073, "cells": 128, "mean_from_the_stack_with_no_layer": -0.453}, "r2SCAN": {"vacuum_step_hafnia_less_silica_eV": -1.457, "slab_gap_eV": 3.473, "highest_filled_state_shares": {"Si": 0.01, "O": 0.68, "Hf": 0.02, "Pb": 0.29, "Ta": 0.01}, "lowest_empty_state_shares": {"Si": 0.0, "O": 0.39, "Hf": 0.59, "Pb": 0.02, "Ta": 0.0}, "threshold_shift_V": -0.565, "largest_force_left_eV_per_angstrom": 0.106, "dopants": {"Pb": {"effective_coordination_number": 3.57, "oxygen_bond_angstrom": 2.368, "share_of_its_oxygens_on_Si": 0.5, "share_of_its_oxygens_on_Hf": 0.6}, "Ta": {"effective_coordination_number": 5.49, "oxygen_bond_angstrom": 1.979, "share_of_its_oxygens_on_Si": 0.42, "share_of_its_oxygens_on_Hf": 0.5}}, "Si_O_Si_bridges": 40, "oxygens_on_one_Si": 16, "O_O_bonds": 0}, "structure_from_the_learned_potentials": {"cell_angstrom": [10.5, 10.5, 30.0], "elements": "Si O Si O Si O Si Si O O O Si O Si O O O Si O O O O Si O Si O O O O Si O O O O O O Si Si Si Si Si O O O O O Si O O O O O O O O O Si O O O Si Si O O O Si O Si O O Si Si O O Hf Hf O O Hf O Hf O O O O Hf Hf O Hf O Hf O O Hf O O O O O Hf O Hf O O O O Hf O O O O Hf O O Hf O O Hf Hf O O Hf O Hf Hf O Hf O O O Hf O O O Hf O O O O O O Hf Hf O Pb O O Pb Pb Pb O Ta Ta O O Pb O Pb O O O O O", "tags": "0101000011111101111111011001100100101110100001111000001000010100110100101212211221211221122211122111212111112212111122111222121212212212221212221111111111111111111", "positions_angstrom": [[3.743, 9.258, 7.429], [7.65, 6.264, 16.873], [0.996, 9.025, 6.587], [3.669, 1.803, 11.03], [5.669, 6.847, 7.595], [3.729, 0.395, 7.642], [1.188, 6.043, 6.268], [9.689, 3.949, 6.037], [7.465, 10.221, 11.013], [8.975, 10.328, 18.586], [7.021, 4.164, 12.924], [7.865, 1.138, 10.259], [1.609, 8.229, 10.871], [1.331, 3.632, 10.64], [6.398, 7.084, 9.02], [8.23, 8.902, 13.392], [7.916, 4.416, 18.786], [4.081, 3.077, 10.187], [0.216, 4.767, 10.19], [9.482, 1.282, 10.643], [2.822, 4.141, 10.264], [1.119, 2.512, 9.505], [3.985, 4.706, 6.389], [10.2, 5.248, 16.985], [6.898, 5.443, 18.068], [5.349, 4.508, 5.464], [6.988, 3.467, 7.297], [7.206, 2.391, 11.01], [1.572, 10.32, 12.53], [10.188, 5.199, 8.702], [9.614, 4.097, 7.664], [6.916, 1.915, 14.912], [8.946, 6.193, 8.987], [3.477, 3.138, 6.628], [0.452, 8.053, 13.454], [4.702, 2.614, 8.709], [8.887, 5.595, 16.099], [8.321, 9.011, 11.782], [0.252, 1.188, 9.612], [4.295, 1.884, 7.325], [6.705, 3.886, 11.376], [2.595, 9.152, 6.28], [4.532, 5.652, 7.64], [8.241, 4.316, 5.331], [0.747, 9.041, 8.198], [1.411, 0.087, 9.888], [0.78, 8.927, 12.142], [7.895, 7.593, 11.078], [9.872, 9.286, 11.407], [8.18, 1.117, 6.293], [0.695, 7.567, 5.921], [9.844, 1.242, 8.302], [0.072, 10.287, 6.099], [0.232, 5.026, 5.45], [9.486, 2.409, 14.049], [2.716, 5.594, 5.864], [6.854, 4.629, 6.146], [5.634, 1.477, 6.513], [7.288, 1.22, 8.704], [5.17, 3.993, 10.962], [9.772, 1.103, 6.651], [8.369, 2.482, 15.26], [5.046, 8.304, 7.092], [3.22, 8.6, 8.822], [7.469, 5.059, 10.564], [7.654, 6.517, 9.893], [6.85, 6.189, 6.656], [1.754, 9.045, 9.467], [0.929, 5.877, 7.879], [10.278, 2.436, 5.853], [8.137, 0.28, 17.155], [7.044, 1.832, 7.208], [8.241, 9.577, 16.086], [3.029, 3.061, 22.656], [3.094, 3.12, 20.601], [1.78, 6.553, 24.242], [5.883, 4.807, 24.666], [9.339, 6.583, 19.02], [2.81, 10.177, 20.481], [0.633, 4.804, 24.669], [1.78, 3.055, 24.242], [3.792, 9.841, 16.007], [8.278, 3.054, 22.657], [1.763, 1.547, 20.396], [9.594, 4.91, 20.964], [9.692, 8.303, 23.138], [7.03, 3.056, 24.243], [8.96, 8.401, 20.774], [0.21, 1.166, 19.199], [0.636, 8.304, 24.663], [4.442, 8.307, 23.138], [5.557, 10.057, 22.853], [10.45, 8.327, 16.691], [0.682, 1.431, 13.469], [1.011, 3.04, 12.118], [0.635, 1.306, 24.665], [8.277, 6.558, 22.656], [9.408, 1.196, 20.993], [10.396, 10.363, 14.586], [5.389, 1.144, 19.093], [3.076, 4.809, 24.615], [8.033, 6.3, 20.58], [0.306, 6.552, 22.853], [9.976, 3.017, 19.191], [3.684, 8.275, 20.671], [3.777, 5.895, 18.655], [7.986, 10.192, 20.562], [0.96, 9.651, 19.77], [0.308, 3.056, 22.852], [3.026, 10.055, 22.655], [7.017, 1.649, 20.173], [9.693, 4.803, 23.139], [4.246, 1.221, 21.02], [3.722, 0.004, 18.725], [10.412, 8.219, 18.703], [6.579, 0.556, 17.524], [8.327, 1.309, 24.614], [1.779, 10.054, 24.24], [2.8, 0.918, 16.442], [1.168, 0.881, 17.544], [1.717, 4.599, 20.383], [9.693, 1.306, 23.139], [5.884, 1.305, 24.668], [7.028, 6.556, 24.241], [8.212, 3.253, 20.498], [3.077, 8.306, 24.613], [2.942, 6.313, 20.4], [3.077, 1.307, 24.608], [4.064, 2.424, 16.641], [8.324, 4.807, 24.611], [4.442, 4.807, 23.139], [6.2, 9.716, 19.866], [8.328, 8.306, 24.615], [8.277, 10.057, 22.657], [0.193, 4.926, 18.998], [5.556, 3.056, 22.854], [3.027, 6.556, 22.656], [5.885, 8.308, 24.665], [3.451, 4.994, 15.801], [0.304, 10.054, 22.853], [1.872, 4.037, 17.81], [4.445, 1.306, 23.137], [7.031, 10.056, 24.244], [5.556, 6.558, 22.851], [5.755, 9.99, 14.933], [4.153, 4.82, 21.109], [4.642, 0.892, 13.639], [9.164, 4.815, 13.045], [5.07, 3.019, 14.235], [1.353, 4.339, 15.52], [4.362, 2.944, 19.074], [9.668, 8.705, 14.924], [3.831, 4.3, 17.47], [6.531, 6.614, 19.171], [7.026, 4.703, 21.144], [5.011, 8.279, 18.395], [8.409, 4.136, 15.469], [3.982, 10.39, 11.844], [1.308, 6.902, 19.239], [1.927, 1.892, 14.855], [5.726, 4.642, 17.348], [8.854, 1.656, 16.613], [9.238, 6.567, 14.851]]}, "structure_after_r2SCAN": {"cell_angstrom": [10.5, 10.5, 30.0], "elements": "Si O Si O Si O Si Si O O O Si O Si O O O Si O O O O Si O Si O O O O Si O O O O O O Si Si Si Si Si O O O O O Si O O O O O O O O O Si O O O Si Si O O O Si O Si O O Si Si O O Hf Hf O O Hf O Hf O O O O Hf Hf O Hf O Hf O O Hf O O O O O Hf O Hf O O O O Hf O O O O Hf O O Hf O O Hf Hf O O Hf O Hf Hf O Hf O O O Hf O O O Hf O O O O O O Hf Hf O Pb O O Pb Pb Pb O Ta Ta O O Pb O Pb O O O O O", "tags": "0101000011111101111111011001100100101110100001111000001000010100110100101212211221211221122211122111212111112212111122111222121212212212221212221111111111111111111", "positions_angstrom": [[3.743, 9.258, 7.429], [7.613, 6.508, 16.671], [0.996, 9.025, 6.587], [3.466, 1.764, 10.876], [5.669, 6.847, 7.595], [3.729, 0.395, 7.642], [1.188, 6.043, 6.268], [9.689, 3.949, 6.037], [7.464, 10.162, 10.919], [8.9, 10.562, 18.419], [7.098, 4.289, 12.826], [7.88, 1.109, 10.246], [1.639, 8.279, 10.884], [1.359, 3.68, 10.6], [6.398, 7.084, 9.02], [8.188, 8.95, 13.313], [7.831, 4.684, 18.587], [4.045, 3.052, 10.169], [0.228, 4.809, 10.186], [9.498, 1.259, 10.65], [2.844, 4.182, 10.187], [1.083, 2.555, 9.485], [3.985, 4.706, 6.389], [10.156, 5.454, 16.818], [6.831, 5.722, 17.863], [5.349, 4.508, 5.464], [6.988, 3.467, 7.297], [7.234, 2.344, 11.04], [1.508, 10.427, 12.451], [10.188, 5.199, 8.702], [9.614, 4.097, 7.664], [6.908, 2.063, 14.736], [8.946, 6.193, 8.987], [3.477, 3.138, 6.628], [0.467, 8.187, 13.454], [4.702, 2.614, 8.709], [8.835, 5.768, 15.94], [8.301, 8.962, 11.708], [0.26, 1.206, 9.605], [4.295, 1.884, 7.325], [6.712, 3.845, 11.34], [2.595, 9.152, 6.28], [4.532, 5.652, 7.64], [8.241, 4.316, 5.331], [0.747, 9.041, 8.198], [1.425, 0.112, 9.84], [0.761, 9.003, 12.101], [7.874, 7.492, 11.104], [9.851, 9.208, 11.309], [8.18, 1.117, 6.293], [0.695, 7.567, 5.921], [9.844, 1.242, 8.302], [0.072, 10.287, 6.099], [0.232, 5.026, 5.45], [9.485, 2.62, 13.933], [2.716, 5.594, 5.864], [6.854, 4.629, 6.146], [5.634, 1.477, 6.513], [7.288, 1.22, 8.704], [5.131, 3.819, 11.096], [9.772, 1.103, 6.651], [8.338, 2.672, 15.109], [5.046, 8.304, 7.092], [3.22, 8.6, 8.822], [7.347, 4.961, 10.362], [7.631, 6.466, 9.867], [6.85, 6.189, 6.656], [1.764, 9.061, 9.461], [0.929, 5.877, 7.879], [10.278, 2.436, 5.853], [8.068, 0.485, 16.988], [7.044, 1.832, 7.208], [8.148, 9.745, 15.962], [2.929, 3.358, 22.446], [3.006, 3.418, 20.397], [1.681, 6.85, 24.032], [5.784, 5.104, 24.456], [9.265, 6.844, 18.83], [2.732, 10.477, 20.283], [0.534, 5.101, 24.459], [1.681, 3.352, 24.032], [3.808, 10.01, 15.884], [8.179, 3.352, 22.447], [1.688, 1.844, 20.175], [9.504, 5.196, 20.764], [9.592, 8.6, 22.928], [6.931, 3.353, 24.033], [8.899, 8.695, 20.563], [0.131, 1.444, 18.991], [0.536, 8.601, 24.453], [4.343, 8.604, 22.928], [5.458, 10.354, 22.643], [10.381, 8.539, 16.581], [0.655, 1.547, 13.41], [1.038, 3.148, 12.09], [0.536, 1.603, 24.455], [8.178, 6.855, 22.446], [9.317, 1.49, 20.792], [10.256, 10.526, 14.437], [5.319, 1.461, 18.876], [2.977, 5.106, 24.404], [7.941, 6.58, 20.375], [0.207, 6.849, 22.643], [9.912, 3.299, 18.997], [3.61, 8.578, 20.468], [3.696, 6.185, 18.426], [7.889, 10.492, 20.362], [0.894, 9.945, 19.619], [0.209, 3.353, 22.642], [2.927, 10.352, 22.445], [6.94, 1.942, 19.957], [9.594, 5.1, 22.929], [4.173, 1.517, 20.806], [3.628, 0.328, 18.495], [10.312, 8.499, 18.594], [6.514, 0.803, 17.335], [8.228, 1.606, 24.404], [1.68, 10.351, 24.03], [2.829, 1.085, 16.386], [1.112, 1.104, 17.368], [1.644, 4.908, 20.207], [9.594, 1.603, 22.929], [5.785, 1.602, 24.458], [6.929, 6.853, 24.031], [8.142, 3.533, 20.293], [2.978, 8.603, 24.403], [2.882, 6.611, 20.184], [2.977, 1.604, 24.398], [4.064, 2.631, 16.518], [8.225, 5.104, 24.401], [4.343, 5.104, 22.929], [6.102, 10.028, 19.667], [8.228, 8.603, 24.404], [8.177, 10.354, 22.447], [0.128, 5.202, 18.826], [5.457, 3.353, 22.644], [2.928, 6.853, 22.446], [5.786, 8.605, 24.455], [3.378, 5.171, 15.585], [0.205, 10.352, 22.643], [1.834, 4.262, 17.66], [4.345, 1.603, 22.927], [6.931, 10.353, 24.034], [5.457, 6.855, 22.641], [5.748, 10.193, 14.742], [4.074, 5.117, 20.902], [4.569, 1.124, 13.52], [9.218, 4.983, 12.9], [5.049, 3.224, 14.153], [1.3, 4.466, 15.35], [4.311, 3.268, 18.9], [9.606, 8.841, 14.83], [3.774, 4.567, 17.292], [6.464, 6.904, 18.947], [6.944, 4.985, 20.934], [4.922, 8.607, 18.139], [8.331, 4.308, 15.364], [3.929, 10.451, 11.828], [1.233, 7.197, 19.074], [1.909, 2.019, 14.78], [5.66, 4.934, 17.128], [8.819, 1.842, 16.459], [9.2, 6.713, 14.68]]}, "run_times": ["melt and quench of 2 cells with the learned potential PET-MAD, 64 runs (163 atoms): 2,686 to 6,185 s each on 4 vCPUs (AMD EPYC).", "r²SCAN relaxation, 128 runs (163 atoms): 104 to 767 s each on 16 vCPUs (AMD EPYC, Intel Xeon).", "HSE06 single point, 4 runs (163 atoms): 394 to 766 s each on 16 vCPUs (AMD EPYC, Intel Xeon)."]}